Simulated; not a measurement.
{"formula": "Ag4AuAl", "space_group": "Cmmm", "property": "orbital make-up of the electronic states", "method": {"name": "r²SCAN, with Löwdin's projections of the states", "program": "our DFT code", "known_error": "In our tests on 61 crystals, our DFT code and VASP agreed within 0.05 eV on a centre and 1 point on a share nine times in ten, but another choice of orbitals often changes a share by 10 to 60% of itself, and typically moves a centre by 0.1 eV, or by 0.3 for an early metal's d and 0.7 for a metal's p."}, "notes": ["Our DFT code projects the states on free atoms' orbitals, made orthogonal by Löwdin's method, and our own script averages over energy, so counts and shares are approximate.", "A shell's centre is the mean energy of the middle 80% of its filled states, over all its element's atoms, and its marks are the means around their 10% and 90% points. Its count includes its share of the bonds, so a formally empty shell has one too.", "Energies are from the Fermi level, and states are counted down to −12 eV, or −17 for Al 3p. A shell may have gaps between its marks, so its centre is a mean and needn't be a level. Weight in a distant band can pull a mark far out, and the centre too.", "Densities of states are of both spins, and are converged to about 5%, except beside narrow peaks and in dips. Those at the Fermi level are averaged over about 0.1 eV, so beside a steep edge they take in its tail.", "These states are calculated without spin–orbit coupling, which would split Au 5d."], "caution": "Some of these results are doubtful; see the notes after them.", "values": {"filled_shells": {"Ag 4d": {"electrons_per_atom": 9.8, "centre_eV": -4.97, "lower_mark_eV": -6.4, "upper_mark_eV": -3.5}, "Au 5d": {"electrons_per_atom": 9.7, "centre_eV": -5.03, "lower_mark_eV": -6.5, "upper_mark_eV": -3.3}, "Al 3p": {"electrons_per_atom": 2.5, "centre_eV": -3.91, "lower_mark_eV": -7.2, "upper_mark_eV": -0.5}}, "states_at_the_fermi_level_per_eV_per_atom": 0.27, "mean_states_per_eV_per_atom_in_ranges_from_the_fermi_level": {"−1.5 to 0 eV": 0.28, "−0.3 to 0 eV": 0.28, "0 to 0.3 eV": 0.25, "0 to 1.5 eV": 0.26}, "shares_at_the_fermi_level_percent": {"Al 3p": 30, "Ag 4d": 11, "Au 5d": 4, "the rest": 54}, "states_at_the_fermi_level_per_eV_per_atom_of_its_element": {"Ag 4d": 0.046, "Au 5d": 0.07, "Al 3p": 0.48}}, "structure": {"cell": {"a": 3.973, "b": 12.774, "c": 3.989}, "sites": [["Ag", "4i", 0, 0.3333, 0], ["Ag", "4j", 0, 0.1639, 0.5], ["Au", "2a", 0, 0, 0], ["Al", "2c", 0.5, 0, 0.5]], "relaxed_in": "r²SCAN", "starting_structure": "a calculated one from the Alexandria database"}, "ground_state": {"method": "r²SCAN", "program": "our DFT code", "energy_above_hull_meV_per_atom": 56, "magnetic_order": "none"}, "notes_on_the_results": {"notes": ["Within 1.5 eV of the Fermi level the density of states, per eV and atom and averaged over about 0.1 eV, is highest (0.30) at −1.05 eV. Within 1.5 eV of the Fermi level it is lowest (0.22) at the upper end of that range.", "The rest of the states lies in shells that aren't named, such as most elements' outer s, or in no orbital, as between the atoms. At the Fermi level it is so large that the named shells are a poor description. Most metals' empty p shells aren't projected on, so their neighbours' counts and shares take in part of that weight."]}, "run_times": {"this_property": ["Our DFT code, r²SCAN single point with density of states (6 atoms, 9×9×9 k-mesh, 17×17×17 k-mesh for the density of states): 20 s on 16 vCPUs (AMD EPYC)."]}}